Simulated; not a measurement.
{"formula": "In2O3", "space_group": "Pbcn", "property": "point defect", "of": {"defect": "Al on In's site"}, "method": {"name": "HSE06 supercell at one k-point, with the atoms held where r²SCAN left them after a search in PBEsol, and corrected for its size", "program": "VASP 6.6.1, with our DFT code for the band gap and the permittivities, and pydefect 0.10.1 for the correction", "known_error": "This sort of defect wasn't checked systematically, but donors' levels deeper than 0.1 eV were 0.3 eV from measured ones on average, and anion vacancies' 0.5 eV."}, "notes": ["Charges from +2 to −2 were calculated, in a supercell of 80 atoms whose images lie 11.0 Å apart. There, at one mean-value k-point, away from Γ, VASP relaxed 16 defect structures with PBEsol, and then, with r²SCAN, the best at each charge that the defect held. A relaxation stops, often at its first step in the second functional, once it is predicted to gain under 4 meV more in the first or 8 meV in the second, and that gain is counted. One that runs out of steps may have up to 50 meV left. The size correction (after Kumagai and Oba) uses a static permittivity of 12.1 to 15.0 by axis.", "An electron that might trap itself beside it wasn't sought. This Al has no valence electron left to give once the defect's charge is 0, so at +2 the further holes are on the host's atoms. Only the nearest neighbours are listed, so longer bonds may be left out.", "The remaining notes are on the crystal's structure and ground state.", "The gap of an oxide of Zn, Cd, In or tetravalent Sn in r²SCAN is often half the real one."], "caution": "Some of these results are doubtful; see the notes after them.", "structure": {"cell": {"a": 7.974, "b": 5.516, "c": 5.611}, "sites": [["In", "8d", 0.1146, 0.2475, 0.0288], ["O", "4c", 0, 0.9573, 0.25], ["O", "8d", 0.1508, 0.3903, 0.3955]], "relaxed_in": "r²SCAN", "starting_structure": "a calculated one from the Materials Project"}, "values": {"host_band_gap_eV": 2.48, "stable_charges": null, "transition_levels": [{"charges": "+2/0", "above_valence_band_eV": null, "below_conduction_band_eV": null}]}, "ground_state": {"method": "r²SCAN", "program": "our DFT code", "energy_above_hull_meV_per_atom": 39, "magnetic_order": "none"}, "notes_on_the_results": {"notes": ["VASP then ran HSE06 on three of the defect's structures and on the perfect cell, with the atoms held. Those are the states that were stable in r²SCAN or might become so, and the hybrid hasn't tested any other charge. The valence-band top is the perfect cell's highest level, moved by r²SCAN's step from its k-point to the true top, and the gap of 2.5 eV is HSE06's by our DFT code.", "The study in r²SCAN has these doubts. At a charge of +1, but for the move of the valence-band top to HSE06's, holes are bound hardly more deeply than in the perfect crystal, if at all, and may lie on the host. So that charge isn't counted. Whether a charge more positive than 0 is stable isn't known, since that turns on an energy that this method can't give. The hybrid ran only on its structures, so a level beside a charge of +1 isn't settled here either.", "As the Fermi level rises through the gap, the defect's charge seems to go from +2 to 0. (+2/0) isn't settled, and came out 0.96 eV above the valence-band top and 1.52 eV below the conduction-band bottom. It takes more than one electron at once (negative U), and there the charge +1 lies 0.15 eV higher. No negative state was found to be stable in the gap.", "Counting from the valence-band top, the study from r²SCAN's energies, in the same gap, has (+2/+1) at 0.80 eV; (+1/0) at 0.92 eV. Not all of that study's levels are settled.", "At a charge of 0, it has 6 O at 1.92 to 2.10 Å, where In had 6 O at 2.14 to 2.30 Å. At a charge of +2, it has 6 O at 1.88 to 2.02 Å, where In had 6 O at 2.14 to 2.30 Å, and lies 0.4 Å off the site, and one O atom has moved 0.9 Å towards the defect's site, and two O have formed a bond of 1.53 Å.", "At a charge of +2, HSE06 leaves a force of 0.8 eV/Å, net of any in the perfect cell, on an atom, so that state might gain up to some tenths of an eV by relaxing.", "HSE06 often makes so wide a gap too narrow, by a few tenths of an eV or, in the widest, by over 2 eV, so levels may lie further from one edge or both than is given, and one just inside the true gap may be missed.", "The remaining notes are on the crystal's structure and ground state.", "The crystal lies 39 meV per atom above another structure of this formula, a measured one (COD 2310009) in space group Ia-3."]}, "run_times": {"this_property": ["Our DFT code, r²SCAN single point (20 atoms, 36 k-points): 10 s on 4 vCPUs (AMD EPYC).", "Our DFT code, HSE06 single point with band energies (20 atoms, 32 k-points, bands at 2 k-points): 2.6 min on 16 vCPUs (Intel Xeon).", "Our DFT code, r²SCAN single point with band energies (20 atoms, 90 k-points, bands at 4 k-points): 10 s on 4 vCPUs (AMD EPYC).", "Our DFT code, r²SCAN DFPT Γ-point phonons, permittivity and Born charges with their ground state (20 atoms, 72 k-points, further k-points of its own for the field's response): 2.3 min on 16 vCPUs (AMD EPYC).", "pydefect, finite-size charge corrections, 17 runs: 2 to 3 s each on 4 vCPUs, summing to 37 s.", "Its runs, timed or not, include those on the perfect crystal, and the semilocal search for the defect's structures."]}}